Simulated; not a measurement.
{"formula": "Rh2HfGa", "space_group": "I4/mmm", "property": "orbital make-up of the electronic states", "method": {"name": "r²SCAN, with Löwdin's projections of the states", "program": "our DFT code", "known_error": "In our tests on 61 crystals, our DFT code and VASP agreed within 0.05 eV on a centre and 1 point on a share nine times in ten, but another choice of orbitals often changes a share by 10 to 60% of itself, and typically moves a centre by 0.1 eV, or by 0.3 for an early metal's d and 0.7 for a metal's p."}, "notes": ["Our DFT code projects the states on free atoms' orbitals, made orthogonal by Löwdin's method, and our own script averages over energy, so counts and shares are approximate.", "A shell's centre is the mean energy of the middle 80% of its filled states, over all its element's atoms, and its marks are the means around their 10% and 90% points. Its count includes its share of the bonds, so a formally empty shell has one too.", "Energies are from the Fermi level, and states are counted down to −12 eV, or −17 for Hf 5d, Ga 4s and Ga 4p. A shell may have gaps between its marks, so its centre is a mean and needn't be a level. Weight in a distant band can pull a mark far out, and the centre too.", "Densities of states are of both spins, and are converged to about 5%, except beside narrow peaks and in dips. Those at the Fermi level are averaged over about 0.1 eV, so beside a steep edge they take in its tail.", "The rest of the states lies in shells that aren't named, such as most elements' outer s, or in no orbital, as between the atoms. Most metals' empty p shells aren't projected on, so their neighbours' counts and shares take in part of that weight.", "These states are calculated without spin–orbit coupling, which would split Hf 5d."], "caution": "The crystal's structure or ground state is in some doubt; see the notes after the results.", "values": {"filled_shells": {"Rh 4d": {"electrons_per_atom": 8.3, "centre_eV": -3.12, "lower_mark_eV": -4.9, "upper_mark_eV": -1.6}, "Hf 5d": {"electrons_per_atom": 2.9, "centre_eV": -3.41, "lower_mark_eV": -6.4, "upper_mark_eV": -1.0}, "Ga 4s": {"electrons_per_atom": 1.1, "centre_eV": -7.49, "lower_mark_eV": -9.0, "upper_mark_eV": -2.1}, "Ga 4p": {"electrons_per_atom": 2.3, "centre_eV": -3.84, "lower_mark_eV": -5.9, "upper_mark_eV": -0.9}}, "states_at_the_fermi_level_per_eV_per_atom": 0.24, "mean_states_per_eV_per_atom_in_ranges_from_the_fermi_level": {"−1.5 to 0 eV": 0.39, "−0.3 to 0 eV": 0.24, "0 to 0.3 eV": 0.26, "0 to 1.5 eV": 0.51}, "shares_at_the_fermi_level_percent": {"Rh 4d": 43, "Hf 5d": 27, "Ga 4p": 20, "Ga 4s": 2, "the rest": 8}, "states_at_the_fermi_level_per_eV_per_atom_of_its_element": {"Rh 4d": 0.2, "Hf 5d": 0.25, "Ga 4s": 0.014, "Ga 4p": 0.19}}, "structure": {"cell": {"a": 4.208, "c": 6.905}, "sites": [["Rh", "4d", 0, 0.5, 0.25], ["Hf", "2a", 0, 0, 0], ["Ga", "2b", 0, 0, 0.5]], "relaxed_in": "r²SCAN", "starting_structure": "a calculated one from the Open Quantum Materials Database"}, "ground_state": {"method": "r²SCAN", "program": "our DFT code", "energy_above_hull_meV_per_atom": 0, "magnetic_order": "none"}, "notes_on_the_results": {"notes": ["Within 1.5 eV of the Fermi level the density of states, per eV and atom and averaged over about 0.1 eV, is highest (1.08) at +1.00 eV. It stays above half of that from +0.83 to +1.28 eV. Within 1.5 eV of the Fermi level it is lowest (0.23) at −0.05 eV.", "The remaining notes are on the crystal's structure and ground state.", "Learned potentials relaxed some other structures of this formula and put them higher, and DFT didn't calculate them, so one may still be lower."]}, "run_times": {"this_property": ["Our DFT code, r²SCAN single point with density of states (4 atoms, 10×10×10 k-mesh, 19×19×19 k-mesh for the density of states): 36 s on 4 vCPUs (AMD EPYC)."]}}